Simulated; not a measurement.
{"formula": "TiO2", "space_group": "P4_2/mnm", "property": "a dopant's or impurity's charge states, levels and formation energy", "of": {"defect": "B on O's site"}, "series": ["Guests on O's site in TiO2 (P4_2/mnm)", "B on O's site in different crystals"], "results": {"r²SCAN": {"method": {"name": "r²SCAN supercell at one k-point, searched from several starting structures in PBEsol, corrected for its size, and set against HSE06's band edges, with the energies of the states that are stable or nearly so from a larger supercell of 192 atoms", "program": "VASP 6.6.1 for the supercells and the alignment of the band edges, and our DFT code for the host's permittivities, gap in HSE06 and competing phases, with our own scripts for the search, the relaxations and the size correction", "known_error": "As it's run here, against 16 measured levels of s and p elements on a site (12 in Si or Ge), this method was 0.09 eV off on average, or 7% of the gap (34% at worst), where guessing mid-gap is 31% off. That passed our mark. It gave no value for 2 more. The tests of the method as it's run here weren't blind: the calculation, and our rules for which values count, were refined after results on those cases had been seen, though nothing was fitted to them. Formation energies were checked only for 8 interstitial 3d metals in Si, and were 0.43 eV (16%) from measured ones on average, and mostly too low.", "formation_energies": "They are VASP's, all lowered by 0.48 eV, which is our DFT code's difference from it on single points at a charge of +5, each with its own elements. That is because VASP's PAW files here are lighter. The codes' difference can change with the guest's valence and bonds, so at another charge most of that shift may not apply."}, "values": {"host_band_gap_in_HSE06_eV": 3.38, "stable_charges": [5, 4, 3], "further_charges_may_be_stable": true, "transition_levels": [{"charges": "+5/+4", "rests_on": "the carrier's orbital in the distorted cell without it, which avoids self-interaction", "above_valence_band_eV": 3.28, "below_conduction_band_eV": 0.1, "kind": "electron localised at the defect"}, {"charges": "+4/+3", "above_valence_band_eV": null, "below_conduction_band_eV": null}], "formation_energy_with_fermi_level_at_valence_band_top_eV": {"+5": -13.63, "+4": -10.35, "+3": null}, "formation_energy_with_fermi_level_in_mid_gap_eV": -5.18, "growth_for_these_energies": {"favours_the_defect": "most", "chemical_potentials_from_elements_at_0_K_eV": {"B": -0.83, "O": -3.71}, "in_equilibrium_with": ["solid Ti₅B₁₂O₂₆ from the Materials Project", "solid Ti₉O₁₇ from the Materials Project"]}, "unpaired_electrons": {"+5": 0, "+4": 1}}, "bader_charges": {"method": "Bader's partition of r²SCAN's density in our DFT code, on VASP's structures and spins, in units of e. They are usually much smaller than formal charges.", "by_the_cell's_charge": {"+5": {"guest": 2.43, "atom_that_it_replaces": -1.19, "nearest_neighbours": [{"element": "O", "count": 4, "mean_charge": -1.43, "in_the_perfect_crystal": -1.19}]}}}, "second_code": {"method": "Our DFT code repeated the stable states in r²SCAN as single points on VASP's structures and spins, with its own PAW files and its own energies of the elements. It then searched each for a lower electronic state, with the spin free and the atoms held. The structures, the band edges, any change in a larger supercell and any hydrogen-like estimate are taken from the first calculation, so those aren't checked. For a localised carrier only the closed shell at its structure was repeated, since its energy is taken from that.", "levels_above_valence_band": {"(+5/+4)": {"VASP_eV": 3.28, "dft_eV": 3.31, "difference_as_percent_of_the_gap": 1.1}}, "formation_energy_from_the_elements_in_mid_gap": {"dft_eV": -2.3, "difference_as_percent": -26.3}, "search_by_charge": {"+5": "It found no state more than 0.05 eV lower."}}}, "HSE06": {"method": {"name": "HSE06 supercell at one k-point, with the atoms relaxed from where r²SCAN left them after a search in PBEsol, and corrected for its size, with r²SCAN's changes of energy in a larger supercell of 192 atoms", "program": "Our DFT code, after the semilocal runs in VASP 6.6.1, with our own scripts for the search, the relaxations and the size correction", "known_error": "As it's run here, against 18 measured levels of s and p elements on a site (13 in Si or Ge), this method was 0.08 eV off on average, or 9% of the gap (36% at worst), and mostly too high, where guessing mid-gap is 32% off. That passed our mark. The tests of the method as it's run here weren't blind: the calculation, and our rules for which values count, were refined after results on those cases had been seen, though nothing was fitted to them."}, "values": {"host_band_gap_eV": 3.42, "stable_charges": null, "transition_levels": [{"charges": "+5/+4", "above_valence_band_eV": 3.3, "below_conduction_band_eV": 0.12}, {"charges": "+4/+3", "above_valence_band_eV": null, "below_conduction_band_eV": null}, {"charges": "+3/+2", "above_valence_band_eV": null, "below_conduction_band_eV": null}, {"charges": "+2/+1", "above_valence_band_eV": null, "below_conduction_band_eV": null}, {"charges": "+1/0", "above_valence_band_eV": null, "below_conduction_band_eV": null}]}}, "DD-RSH-CAM": {"method": {"name": "DD-RSH-CAM supercell at one k-point, with the atoms relaxed from where r²SCAN left them after a search in PBEsol, and corrected for its size, with r²SCAN's changes of energy in a larger supercell of 192 atoms", "program": "Our DFT code, after the semilocal runs in VASP 6.6.1, with our own scripts for the search, the relaxations and the size correction", "known_error": "As it's run here, against 16 measured levels of s and p elements on a site (13 in Si or Ge), this method was 0.10 eV off on average, or 10% of the gap (42% at worst), and mostly too high, where guessing mid-gap is 31% off. That passed our mark. It gave no value for 2 more. The tests of the method as it's run here weren't blind: the calculation, and our rules for which values count, were refined after results on those cases had been seen, though nothing was fitted to them."}, "values": {"host_band_gap_eV": 4.12, "stable_charges": null, "transition_levels": [{"charges": "+5/+4", "above_valence_band_eV": 3.47, "below_conduction_band_eV": 0.64}, {"charges": "+4/+3", "above_valence_band_eV": null, "below_conduction_band_eV": null}, {"charges": "+3/+2", "above_valence_band_eV": null, "below_conduction_band_eV": null}, {"charges": "+2/+1", "above_valence_band_eV": null, "below_conduction_band_eV": null}, {"charges": "+1/0", "above_valence_band_eV": null, "below_conduction_band_eV": null}], "capture_of_a_carrier": {"charge_before": 4, "captures": "hole", "zero_phonon_line_eV": 3.47, "relaxation_energy_eV": 1.22, "mean_phonon_energy_meV": 81, "huang_rhys_factor": 15.0, "classical_barrier_to_nonradiative_capture_eV": 1.04, "emission_peak_if_radiative_eV": 2.26, "emission_width_at_300_K_eV": 0.77}}}}, "formation_energy_from_the_elements_in_mid_gap": {"about": "The guest comes from its element at 0 K, and any atom that it replaces returns to its own, so no compound limits their chemical potentials. The Fermi level is in the middle of HSE06's gap, and each method has its own lowest charge there. The elements have r²SCAN's structures and magnetic orders in each method, but for weak moments and moves worth under 0.05 eV, and any change that r²SCAN found in a larger supercell is added in each. Unless it's noted otherwise, the r²SCAN and rev-vdW-DF2 values are VASP's, shifted by our DFT code's difference from it on single points in r²SCAN. The HSE06 value comes from the same code and supercells as its levels, with no dispersion forces. The rev-vdW-DF2 value comes from single points in VASP on r²SCAN's structures and spins, at each charge within 0.5 eV of the lowest in r²SCAN. HSE06's and rev-vdW-DF2's formation energies haven't been checked against measurements. The shift of VASP's values is 0.48 eV downwards.", "r²SCAN": {"program": "VASP, shifted towards our DFT code", "charge": 5, "energy_eV": -2.3}, "HSE06": {"program": "our DFT code", "charge": 5, "energy_eV": -3.45, "by_charge_with_fermi_level_at_valence_band_top_eV": {"+5": -11.99, "+4": -8.69}}, "rev-vdW-DF2": {"program": "VASP, shifted towards our DFT code", "charge": 5, "energy_eV": -1.94}, "agreement": {"on_the_sign": "they agree", "spread_eV": 1.51, "spread_as_percent_of_the_mean_size": 59}}, "explaining_quantities": {"about": "These are for the first supercell, and the charges that came out stable, except those whose energy is only an estimate. Each functional relaxes from the last one's structure, and stops once it's predicted to gain under 8 meV more (16 in r²SCAN, after its first step), so distances may be a few hundredths of an Å off its own minimum, or still the last one's. One k-point can split bonds that should be equal, by as much as 6% for a soft centre in a narrow gap, and so a splitting of that size doesn't show a real distortion. A guest's move off its site may be false too. Orbitals are Kohn–Sham ones at the supercell's one k-point, which misses the band edges, and count from that functional's own valence-band top with no correction for the cell's charge, so they aren't transition levels. The nearest atoms needn't all be bonded.", "host_band_edges_on_r²SCAN's_structure_with_the_mean_potentials_aligned": {"r²SCAN": {"valence_band_top_eV": 0.0, "conduction_band_bottom_eV": 2.19}, "HSE06": {"valence_band_top_eV": -0.63, "conduction_band_bottom_eV": 2.75}}, "r²SCAN": {"moments_and_shares": "within VASP's atomic spheres", "nearest_atoms_of_the_replaced_atom_Å": {"Ti": [1.95, 1.95, 1.98]}, "by_charge": {"+5": {"nearest_atoms_Å": {"O": [1.48, 1.48, 1.5, 1.5]}, "guest_off_its_site_Å": 1.79, "largest_move_of_a_host_atom_Å": 2.51, "the_cell's_moment_μB": 0, "highest_filled_orbital": {"eV": -0.22, "percent_on_the_guest": 0}, "lowest_empty_orbital": {"eV": 2.46, "percent_on_the_guest": 0}}, "+4": {"nearest_atoms_Å": {"O": [1.47, 1.49, 1.49, 1.51]}, "guest_off_its_site_Å": 1.8, "largest_move_of_a_host_atom_Å": 2.47, "percent_of_the_trapped_carrier_on_the_guest": 0}}}, "HSE06": {"moments_and_shares": "Hirshfeld's and Voronoi's, in our DFT code", "nearest_atoms_of_the_replaced_atom_Å": {"Ti": [1.94, 1.94, 1.99]}, "by_charge": {"+5": {"is_settled": false, "nearest_atoms_Å": {"O": [1.48, 1.48, 1.49, 1.49]}, "guest_off_its_site_Å": 1.78, "largest_move_of_a_host_atom_Å": 2.5, "the_cell's_moment_μB": 0, "highest_filled_orbital": {"eV": -0.24, "percent_on_the_guest": 0}, "lowest_empty_orbital": {"eV": 3.74, "percent_on_the_guest": 0}}, "+4": {"is_settled": false, "nearest_atoms_Å": {"O": [1.46, 1.48, 1.49, 1.5]}, "guest_off_its_site_Å": 1.8, "largest_move_of_a_host_atom_Å": 2.44, "the_cell's_moment_μB": 1, "moment_on_the_guest_μB": 0.01, "highest_filled_orbital": {"eV": 2.27, "percent_on_the_guest": 0}, "lowest_empty_orbital": {"eV": 3.73, "percent_on_the_guest": 0}}}}, "DD-RSH-CAM": {"moments_and_shares": "Hirshfeld's and Voronoi's, in our DFT code", "nearest_atoms_of_the_replaced_atom_Å": {"Ti": [1.94, 1.94, 1.99]}, "by_charge": {"+5": {"is_settled": false, "nearest_atoms_Å": {"O": [1.47, 1.47, 1.49, 1.49]}, "guest_off_its_site_Å": 1.79, "largest_move_of_a_host_atom_Å": 2.51, "the_cell's_moment_μB": 0, "highest_filled_orbital": {"eV": -0.24, "percent_on_the_guest": 0}, "lowest_empty_orbital": {"eV": 4.42, "percent_on_the_guest": 0}}, "+4": {"is_settled": false, "nearest_atoms_Å": {"O": [1.46, 1.48, 1.49, 1.49]}, "guest_off_its_site_Å": 1.8, "largest_move_of_a_host_atom_Å": 2.43, "the_cell's_moment_μB": 1, "moment_on_the_guest_μB": 0.01, "highest_filled_orbital": {"eV": 1.88, "percent_on_the_guest": 0}, "lowest_empty_orbital": {"eV": 4.42, "percent_on_the_guest": 0}}}}}, "structure": {"host": {"relaxed_in": "r²SCAN", "relaxed_by": "our DFT code", "cell": {"a": 4.596, "c": 2.953}, "sites": [["Ti", "2a", 0, 0, 0], ["O", "4f", 0.3046, 0.3046, 0]], "starting_structure": "a measured one from the Crystallography Open Database"}, "defect_in_r²SCAN": {"supercell_vectors_Å": [[9.193, 0.0, -2.953], [0.0, 4.596, -8.859], [4.596, 9.193, 0.0]], "the_16_nearest_atoms_from_the_guest_by_charge_Å": {"+5": [["O", 0.73, -1.04, 0.76], ["O", -0.69, 1.1, 0.72], ["O", -1.11, -0.72, -0.71], ["O", 1.11, 0.67, -0.74], ["Ti", -0.02, 2.48, -0.84], ["Ti", 2.56, -0.17, 0.53], ["Ti", -0.1, -2.49, -0.89], ["Ti", -2.55, -0.09, 0.77], ["O", -1.53, -0.99, 2.17], ["O", -0.96, 1.43, -2.26], ["O", 0.87, -1.49, -2.32], ["Ti", -0.1, -2.29, 2.2], ["Ti", 2.2, -0.06, -2.4], ["Ti", -0.21, 2.44, 2.17], ["Ti", -2.31, 0.06, -2.32], ["O", 0.9, 3.09, 0.72]], "+4": [["O", 0.73, -1.04, 0.74], ["O", -0.68, 1.1, 0.74], ["O", -1.11, -0.7, -0.71], ["O", 1.11, 0.68, -0.76], ["Ti", -0.07, 2.44, -0.85], ["Ti", 2.56, -0.16, 0.51], ["Ti", -0.11, -2.49, -0.88], ["Ti", -2.55, -0.08, 0.76], ["O", -1.55, -0.97, 2.16], ["O", 0.86, -1.47, -2.33], ["O", -1.0, 1.41, -2.32], ["Ti", -0.11, -2.29, 2.23], ["Ti", 2.18, -0.07, -2.43], ["Ti", -0.21, 2.47, 2.14], ["Ti", -2.34, 0.06, -2.34], ["O", 0.94, 3.12, 0.76]]}}}, "notes": {"on all the methods": ["Charges from +5 to −3 were calculated, in a supercell of 78 atoms whose images lie 9.7 Å apart. There, at one mean-value k-point, away from Γ, VASP relaxed 55 defect structures with PBEsol, and then, with r²SCAN, the best at each charge that the defect held. A relaxation stops, often at its first step in the second functional, once it is predicted to gain under 4 meV more in the first or 8 meV in the second (16 after its first step), and that gain is counted. One that runs out of steps may have up to 50 meV left. The size correction (after Kumagai and Oba) uses a static permittivity of over 200. Of the structures in PBEsol, 12 began from random distortions, at a charge of +5, and two of these came to no usable end. Where PBEsol left other forms near the best there, the lowest few were relaxed in r²SCAN too. Last, one in PBEsol began from the best structure of a nearby charge. That stage found no clearly lower state that is counted.", "Only the nearest neighbours are listed, so longer bonds may be left out.", "Every value leaves out spin–orbit coupling, which in r²SCAN hardly changes the host's gap.", "The host was relaxed with its symmetry kept. On a coarser k-mesh that both codes took, VASP's gap with the supercell's PAW files differs from our DFT code's in HSE06 by −0.077 eV (−2.3%), and in DD-RSH-CAM by −0.083 eV (−2.1%). The conduction-band bottom is set by our DFT code's gap, so depths below it from VASP's cells would change by as much against VASP's own.", "DD-RSH-CAM's share of exact exchange comes from the electronic permittivity in r²SCAN, and wasn't made self-consistent. Fitted to the screening in the random-phase approximation on r²SCAN's bands, its inverse range is 1.44 Å⁻¹.", "The search can still miss a lower structure. In 91 settled defects of a random sample, twelve further random starting structures at each charge that they held lowered the least energy at some Fermi level by over 0.1 eV in 11, in r²SCAN's first supercell. The median of those falls was 0.4 eV (17% of the gap), and the largest 1.9 eV. Counting unstable charges too, 27 of 424 states fell by over 0.1 eV. This record's values include no such further random structures.", "To scale any error here, 0.1 eV is 3% of this crystal's gap in HSE06. The tests and other runs of ours that the methods' notes cite mostly used earlier builds of the programs."], "on r²SCAN": ["Aligned by the mean electrostatic potential, HSE06's valence-band top lies 0.63 eV below r²SCAN's, and its conduction-band bottom 0.56 eV above r²SCAN's, whose gap is 2.19 eV with the supercell's settings. Unless it is said below, a deep level stays put while those edges move, so its depth changes by that edge's shift.", "With r²SCAN, VASP also relaxed the states that are stable or nearly so in a larger supercell, of 192 atoms whose images lie 13.0 Å apart, and corrected them likewise. That changed their energies by +0.40 eV at +5 and +0.39 eV at +4 with the electron trapped. The results include those changes, while the structures are the first cell's. Any other charge takes the change of the nearest one that was repeated without a trapped carrier. Counting from the valence-band top, the first cell alone gave (+5/+4) at 3.29 eV; (+4/+3) not settled; (+3/+2) not settled; (+2/+1) not settled; (+1/0) not settled. A still larger cell might move the formation energy by up to as much again, either way.", "At the level (+5/+4) the electron is localised on a single Ti (one with 6 O neighbours). Its energy is taken from the orbital that it fills, in the distorted cell with that orbital empty, since r²SCAN would spread it out, and moves with the conduction-band bottom from r²SCAN to HSE06. The level (+4/+3) isn't given: a further electron may well be held like the one before it, but this method can't show how deeply. It isn't known whether the defect can turn negative.", "At a charge of +5, it has 4 O at 1.49 Å, where O had 3 Ti at 1.95 to 1.98 Å (of which 3 Ti are now 2.62 to 3.27 Å away), and lies 1.8 Å off the site, and one O atom has moved 2.5 Å towards the defect's site. At a charge of +4 the defect has the localised electron. 64% of its orbital is on one Ti, with 12% on another Ti nearby. The first Ti's 6 bonds to O, of 1.83 to 2.19 Å, change by between −0.02 and +0.10 Å.", "At a charge of +5 and +4 at least one starting structure didn't settle, or moved atoms too far out for this cell, and is left out. At a charge of +5 the correction for the cell's size is −0.1 eV. It takes the charge as a point, and hasn't been tested here at so high a charge, so what rests on that state is less sure than usual.", "These further numbers aren't settled. By r²SCAN's own states, at +5, +3, +2, +1, −2 and −3, without the trapped one, the metastable (+2/+1) lies 0.55 eV below the conduction-band bottom, and (+3/+2) lies 2.79 eV inside the conduction band. A level so far inside a band says little of the defect, since one of its two states is then far from the lowest at its charge. The distortion that traps the electron costs 0.72 eV, so that its light would peak at 2.56 eV.", "Whether a charge more negative than +3 is stable isn't known, since that turns on an energy that this method can't give.", "These numbers aren't settled, and are only for information. With the Fermi level at the valence-band top, the formation energy came out at −6.99 eV or less at a charge of +3, −3.62 eV or less at +2, −0.24 eV or less at +1, 3.13 eV or less at 0, 11.79 eV at −2 and 14.47 eV at −3. A bound isn't a run's energy, but that of the next charge with a weakly bound carrier added.", "O₂ is taken as no richer than at 1000 K and 1 bar, and all else is at 0 K. With the Fermi level less than 2.73 eV above the valence-band top its energy is below zero, so it would form until it had pushed the Fermi level back.", "In such a compound of Ti, HSE06's gap may be too wide as well as too narrow, and the levels' depths err with it. The edges' error also passes into the formation energies of charged states, and of those with a shallow or localised carrier.", "The chemical potentials rest on energies at 0 K in r²SCAN, by our DFT code, of the elements, the host and any competing phases, each relaxed within its symmetry and searched for lower magnetic states in small cells. Those phases were picked from lists of known and predicted crystals by earlier calculations and learned potentials' estimates, so one may have been missed. Unmeasured cells that seem to be only the host with a little of the guest weren't counted.", "The potentials depend on a compound of which our lists have no measured structure. If it isn't really so stable, the defect would usually cost less."], "on HSE06": ["Our DFT code then relaxed the perfect cell and seven of the defect's structures in HSE06, on the same lattice. The perfect cell's atoms moved by up to 0.02 Å, which gained 0.06 eV, and the defect's structures were given the same moves beforehand. The valence-band top and the gap of 3.42 eV are HSE06's by our DFT code for the crystal's own cell, whose atoms were relaxed likewise, but on a k-mesh and with its symmetry kept. That widened the gap by 0.04 eV.", "At each structure's end our DFT code searched for a lower electronic state, with the net spin free. The atoms were held in that search, so it can miss a state that is lower only once they have moved. For the states that count it found none more than 0.03 eV lower.", "With r²SCAN, VASP also relaxed the states that are stable or nearly so in a larger supercell, of 192 atoms whose images lie 13.0 Å apart, and corrected them likewise. That changed their energies by +0.40 eV at +5 and +0.39 eV at +4. HSE06 wasn't run in that cell, and its energies at those charges are given the same changes. Any other charge takes the change of the nearest one that was repeated without a trapped carrier. Where its own electron is spread and not trapped, that state takes the change of the one without it.", "As the Fermi level rises through the gap, the defect's charge seems to go from +5 to +4, then +3, then +2, then +1, then 0. (+5/+4) lies 3.30 eV above the valence-band top and 0.12 eV below the conduction-band bottom. (+4/+3) isn't settled: at a charge of +3, a further electron may well be held like the one before it, but this method can't show by how much. (+3/+2) isn't settled: at a charge of +3, a further electron may well be held like the one before it, but this method can't show by how much. (+2/+1) isn't settled: at a charge of +2, a further electron may well be held like the one before it, but this method can't show by how much. (+1/0) isn't settled: at a charge of +1, a further electron may well be held like the one before it, but this method can't show by how much. It isn't known whether the defect can turn negative.", "Counting from the valence-band top, the study from r²SCAN's energies, in HSE06's gap of 3.38 eV on r²SCAN's structure, has (+5/+4) at 3.28 eV; (+4/+3) not settled; (+3/+2) not settled; (+2/+1) not settled; (+1/0) not settled. That study's energy at a charge of +4 isn't plain r²SCAN's, whose self-interaction tends to spread a carrier. The trapped electron's energy is taken from its orbital, as calculated in the same structure without that carrier. Not all of that study's levels are settled.", "At a charge of +4, with one unpaired electron and 77% of the atoms' spin on one Ti, it has 4 O at 1.46 to 1.50 Å, where O had 3 Ti at 1.94 to 1.99 Å (of which 3 Ti are now 2.56 to 3.29 Å away), and lies 1.8 Å off the site, and one O atom has moved 2.4 Å towards the defect's site. At a charge of +5, it has 4 O at 1.48 Å, where O had 3 Ti at 1.94 to 1.99 Å (of which 3 Ti are now 2.62 to 3.29 Å away), and lies 1.8 Å off the site, and one O atom has moved 2.5 Å towards the defect's site.", "The defect's own relaxation in HSE06 gained 0.12 eV at +5, 0.13 eV at +4, 0.08 eV at +3, 0.07 eV at +2, 0.11 eV at +1, 0.15 eV at −2 and 0.09 eV at −3.", "At a charge of +5 and +4 at least one starting structure didn't settle, or moved atoms too far out for this cell, and is left out. At a charge of +5 the correction for the cell's size is −0.2 eV. It takes the charge as a point, and hasn't been tested here at so high a charge, so what rests on that state is less sure than usual.", "These further numbers aren't settled. By HSE06's own states, at +5, +4, +3, +2, +1, −2 and −3, the metastable (+2/+1) lies 0.35 eV below the conduction-band bottom, (+4/+3) lies 1.85 eV inside the conduction band and (+3/+2) lies 2.93 eV inside the conduction band. A level so far inside a band says little of the defect, since one of its two states is then far from the lowest at its charge.", "In such a compound of Ti, HSE06's gap may be too wide as well as too narrow, and the levels' depths err with it."], "on DD-RSH-CAM": ["Our DFT code then relaxed the perfect cell and seven of the defect's structures in DD-RSH-CAM, on the same lattice. The perfect cell's atoms moved by up to 0.02 Å, which gained 0.12 eV, and the defect's structures were given the same moves beforehand. The valence-band top and the gap of 4.12 eV are DD-RSH-CAM's by our DFT code for the crystal's own cell, whose atoms were relaxed likewise, but on a k-mesh and with its symmetry kept. That widened the gap by 0.07 eV. DD-RSH-CAM's share of exact exchange falls from 100% at short range to 14% at long range, which is the inverse of the crystal's electronic permittivity, and is half way between at 0.3 Å. Where a band edge is made of d levels whose shell isn't full, DD-RSH-CAM's gap can be far too wide: by 1 to 3 eV in the monoxides from MnO to NiO (Liu et al., 2020, J. Phys.: Condens. Matter 32, 015502). In our tests it is 0.7 eV too wide in TiO₂, whose shell is empty, and in LiCoO₂, whose cobalt has no moment, it is 6.5 eV where HSE06 gives 4.2.", "At each structure's end our DFT code searched for a lower electronic state, with the net spin free. The atoms were held in that search, so it can miss a state that is lower only once they have moved. For the states that count it found none more than 0.03 eV lower.", "With r²SCAN, VASP also relaxed the states that are stable or nearly so in a larger supercell, of 192 atoms whose images lie 13.0 Å apart, and corrected them likewise. That changed their energies by +0.40 eV at +5 and +0.39 eV at +4. DD-RSH-CAM wasn't run in that cell, and its energies at those charges are given the same changes. Any other charge takes the change of the nearest one that was repeated without a trapped carrier. Where its own electron is spread and not trapped, that state takes the change of the one without it.", "As the Fermi level rises through the gap, the defect's charge seems to go from +5 to +4, then +3, then +2, then +1, then 0. (+5/+4) lies 3.47 eV above the valence-band top and 0.64 eV below the conduction-band bottom. (+4/+3) isn't settled: at a charge of +3, a further electron may well be held like the one before it, but this method can't show by how much. (+3/+2) isn't settled: at a charge of +3, a further electron may well be held like the one before it, but this method can't show by how much. (+2/+1) isn't settled: at a charge of +2, a further electron may well be held like the one before it, but this method can't show by how much. (+1/0) isn't settled: at a charge of +1, a further electron may well be held like the one before it, but this method can't show by how much. It isn't known whether the defect can turn negative.", "Counting from the valence-band top, the study from r²SCAN's energies, in HSE06's gap of 3.4 eV, has (+5/+4) at 3.28 eV; (+4/+3) not settled; (+3/+2) not settled; (+2/+1) not settled; (+1/0) not settled. That puts (+5/+4) 0.10 eV below HSE06's conduction-band bottom. That study's energy at a charge of +4 isn't plain r²SCAN's, whose self-interaction tends to spread a carrier. The trapped electron's energy is taken from its orbital, as calculated in the same structure without that carrier. Not all of that study's levels are settled.", "At a charge of +4, with one unpaired electron and 83% of the atoms' spin on one Ti, it has 4 O at 1.46 to 1.49 Å, where O had 3 Ti at 1.94 to 2.00 Å (of which 3 Ti are now 2.56 to 3.30 Å away), and lies 1.8 Å off the site, and one O atom has moved 2.4 Å towards the defect's site. At a charge of +5, it has 4 O at 1.48 Å, where O had 3 Ti at 1.94 to 2.00 Å (of which 3 Ti are now 2.61 to 3.30 Å away), and lies 1.8 Å off the site, and one O atom has moved 2.5 Å towards the defect's site.", "The defect's own relaxation in DD-RSH-CAM gained 0.16 eV at +5, 0.22 eV at +4, 0.12 eV at +3, 0.10 eV at +2, 0.13 eV at +1, 0.16 eV at −2 and 0.13 eV at −3.", "At a charge of +4 the defect can capture a hole from the valence-band top, which frees 3.47 eV. The atoms then move, by 1.6 amu^½ Å in mass-weighted distance, and give 1.22 eV to phonons, so the emission peaks at 2.26 eV. Of that relaxation, 0.36 eV is the correction for the cell's size, mostly for the ions' polarisation beyond it. The motion and its forces are only those within the cell. By the forces that set off that motion, the phonons' mean energy is 81 meV, and so the Huang–Rhys factor is 15. That makes the band 0.74 eV wide at half its height in the cold, and 0.77 eV at 300 K. The two states' parabolas cross 1.0 eV up, which is the classical barrier to capture without light. Any error in DD-RSH-CAM's gap passes into these energies. Stiff modes rule the phonons' mean energy, so the Huang–Rhys factor is a lower bound. This hybrid's light, as it's calculated here, wasn't checked against measurement.", "At a charge of +5 and +4 at least one starting structure didn't settle, or moved atoms too far out for this cell, and is left out. At a charge of +5 the correction for the cell's size is −0.1 eV. It takes the charge as a point, and hasn't been tested here at so high a charge, so what rests on that state is less sure than usual.", "These further numbers aren't settled. By DD-RSH-CAM's own states, at +5, +4, +3, +2, +1, −2 and −3, the metastable (+2/+1) lies 0.66 eV below the conduction-band bottom, (+4/+3) lies 1.65 eV inside the conduction band and (+3/+2) lies 2.54 eV inside the conduction band. A level so far inside a band says little of the defect, since one of its two states is then far from the lowest at its charge."]}, "run_times": ["HSE06 single point, with a search for lower states, in our DFT code (78 atoms): 18 s on one H200.", "HSE06 relaxation, with a search for lower states, in our DFT code (78 atoms): 19 s on one H200.", "HSE06 band edges of the host in our DFT code (6 atoms): 11 s on 16 vCPUs (AMD EPYC).", "HSE06 relaxation of the host's own cell in our DFT code (6 atoms): 34 s on 8 vCPUs (Intel Xeon).", "HSE06 band edges of the host in our DFT code (6 atoms): 11 s on 8 vCPUs (AMD EPYC).", "HSE06 relaxation, with a search for lower states, in our DFT code, 7 runs (78 atoms): 543 to 3,500 s each on 8 vCPUs (AMD EPYC, Intel Xeon).", "DD-RSH-CAM single point, with a search for lower states, in our DFT code (78 atoms): 24 s on one H200.", "DD-RSH-CAM relaxation, with a search for lower states, in our DFT code (78 atoms): 18 s on one H200.", "DD-RSH-CAM band edges of the host in our DFT code (6 atoms): 13 s on 16 vCPUs (AMD EPYC).", "DD-RSH-CAM relaxation of the host's own cell in our DFT code (6 atoms): 21 s on 8 vCPUs (AMD EPYC).", "DD-RSH-CAM band edges of the host in our DFT code (6 atoms): 43 s on 8 vCPUs (Intel Xeon).", "DD-RSH-CAM relaxation, with a search for lower states, in our DFT code, 7 runs (78 atoms): 1,365 to 4,386 s each on 8 vCPUs (AMD EPYC, Intel Xeon).", "DD-RSH-CAM single point, with a search for lower states, in our DFT code (78 atoms): 505 s on 8 vCPUs (Intel Xeon).", "HSE06 single point of a reference in our DFT code, 2 runs (2 to 12 atoms): 10 to 20 s each on 8 vCPUs (AMD EPYC).", "r²SCAN single point, with a search for lower states, in our DFT code, 3 runs (78 atoms): 33 to 78 s each on 8 vCPUs (AMD EPYC, Intel Xeon).", "r²SCAN single point of a reference in our DFT code, 2 runs (2 to 12 atoms): 4 to 9 s each on 8 vCPUs (AMD EPYC)."]}